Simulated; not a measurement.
{"formula": "Bi3NiMn2O9", "space_group": "C2/c", "property": "electric field gradients and quadrupole couplings", "method": {"name": "r²SCAN+U (U = 2.4 eV on Ni and 1.7 eV on Mn)", "program": "our DFT code", "known_error": "In our tests on 74 crystals, none a known magnet or with a U, 83 quadrupole couplings lay typically 10% from the measured ones, but small ones can be far off, and in four salts with nearly degenerate d orbitals Fe's Mössbauer splittings were mostly 1.6 to 3 times too large."}, "notes": ["The gradients are for atoms at rest. Vzz is the tensor's principal value of largest size. A coupling is the size of eQVzz/h, for the isotope's tabulated quadrupole moment Q (Stone, IAEA, INDC(NDS)-0833, 2021, and for Bi arXiv:2503.19488). A site's number counts its element's sites in the structure's order. The gradients are calculated with harder PAW data than usual, which can change the gradients at elements other than Bi by about a tenth.", "Spin–orbit coupling is left out, which can move the gradients at and beside Bi. In our tests it moved some heavy elements' by next to nothing, and Bi's in Bi₂Se₃ by over half.", "The gradient at Ni is less sure than the known error says. In our repeats of gradients over 0.3 × 10²¹ V/m² that passed our other checks, our DFT code's and VASP's sizes differed by over a quarter at 17 of 48 sites of Ni and 12 of 44 of Ir, against 4% of all others.", "The gradients are those of the magnetic state, whose order, uneven filling of the orbitals or slight distortion can give a site a gradient or an asymmetry that the structure's symmetry forbids. Where it makes a site's atoms differ, the largest is given. An NQR line leaves out the hyperfine field of that order, which would split it.", "The remaining notes are on the crystal's structure and ground state.", "r²SCAN+U can choose the wrong magnetic order, or give one to a crystal that really has none."], "caution": "Some of these results are doubtful; see the notes after them.", "structure": {"cell": {"a": 9.452, "b": 5.614, "c": 13.276, "beta": 89.23}, "sites": [["Bi", "4e", 0, 0.0339, 0.25], ["Bi", "8f", 0.179, 0.482, 0.4262], ["Ni", "4a", 0, 0, 0], ["Mn", "8f", 0.1618, 0.4937, 0.1687], ["O", "4e", 0, 0.5828, 0.25], ["O", "8f", 0.0422, 0.2501, 0.1049], ["O", "8f", 0.1189, 0.2514, 0.5678], ["O", "8f", 0.1877, 0.0847, 0.9237], ["O", "8f", 0.2153, 0.2333, 0.2638]], "relaxed_in": "r²SCAN+U (U = 2.4 eV on Ni and 1.7 eV on Mn)", "starting_structure": "a calculated one from the Materials Project"}, "values": {"sites": {"Bi1": {"Vzz_1e21_V_per_m2": -10.9, "asymmetry": 0.57, "Vzz_axis": "along b (towards a neighbouring O)", "isotope": "209Bi", "quadrupole_coupling_size_MHz": 111, "highest_NQR_line_MHz": 18.0}, "Bi2": {"Vzz_1e21_V_per_m2": -18.9, "asymmetry": 0.86, "Vzz_axis": "at 40° to its shortest bond (to O)", "isotope": "209Bi", "quadrupole_coupling_size_MHz": 193, "highest_NQR_line_MHz": 30.2}, "Ni": {"Vzz_1e21_V_per_m2": 2.34, "asymmetry": 0.09, "isotope": "61Ni", "quadrupole_coupling_size_MHz": 9.16, "highest_NQR_line_MHz": 4.58}, "Mn": {"Vzz_1e21_V_per_m2": 1.77, "asymmetry": 0.38, "isotope": "55Mn", "quadrupole_coupling_size_MHz": 14.1, "highest_NQR_line_MHz": 4.13}, "O1": {"Vzz_1e21_V_per_m2": 7.37, "asymmetry": 0.38, "isotope": "17O", "quadrupole_coupling_size_MHz": 4.56, "highest_NQR_line_MHz": 1.33}, "O2": {"Vzz_1e21_V_per_m2": -4.39, "asymmetry": 0.75, "isotope": "17O", "quadrupole_coupling_size_MHz": 2.72, "highest_NQR_line_MHz": 0.748}, "O3": {"Vzz_1e21_V_per_m2": -2.64, "asymmetry": 0.95, "isotope": "17O", "quadrupole_coupling_size_MHz": 1.63, "highest_NQR_line_MHz": 0.436}, "O4": {"Vzz_1e21_V_per_m2": 6.03, "asymmetry": 0.37, "isotope": "17O", "quadrupole_coupling_size_MHz": 3.73, "highest_NQR_line_MHz": 1.09}, "O5": {"Vzz_1e21_V_per_m2": 6.09, "asymmetry": 0.67, "isotope": "17O", "quadrupole_coupling_size_MHz": 3.77, "highest_NQR_line_MHz": 1.05}}}, "ground_state": {"method": "r²SCAN+U", "program": "our DFT code", "energy_above_hull_meV_per_atom": 68, "magnetic_order": "ferromagnetic", "kind_of_order_is_decided_in_this_method": false}, "notes_on_the_results": {"notes": ["By Löwdin's projections, Bi1's p orbital along the axis of Vzz holds 0.58 electrons, and the two across it 0.52 each on average; Bi2's p orbital along the axis of Vzz holds 0.56 electrons, and the two across it 0.52 each on average. These counts move charge from anions to cations, so they compare only between sites with like neighbours, and to about 0.03 electron. In our tests an imbalance of under 0.2 electron followed the gradient poorly.", "At Ni, Mn, O1, O2, O3, O4 and O5, a coarser mesh of k-points may change the gradient by up to a quarter, or by 0.04 × 10²¹ V/m² where it is small.", "Where the asymmetry is near 1, Vzz's sign and axis say little.", "The remaining notes are on the crystal's structure and ground state.", "The magnetic order is undecided, since the lowest states are too close to rank with confidence.", "The gap depends on the order: in r²SCAN+U and on the same k-points, another state, with opposed spins and no net moment, has a gap of 0.37 eV.", "The electrons with a U may settle in several states, and this is the lowest that a search found in this cell.", "The crystal comes out as a metal with its U, which suits insulators: a U favours moments, and an order of charges or orbitals that would open a gap can be missed."]}, "run_times": {"this_property": ["Our DFT code, r²SCAN+U single point with electric field gradients, 2 runs (30 atoms, spin-polarised, 800 eV cutoff): 3.6 min (192 k-points) and 7.3 min (288 k-points) on 16 vCPUs (AMD EPYC).", "Our DFT code, r²SCAN+U single point (30 atoms, 288 k-points, spin-polarised): 2.4 min on 16 vCPUs (AMD EPYC).", "Together these used 3.6 vCPU-hours."]}}